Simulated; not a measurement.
{"formula": "Ho5Ir4Si10", "space_group": "P4/mbm", "property": "Mössbauer parameters", "of": {"nucleus": "193Ir"}, "method": {"name": "r²SCAN", "program": "our DFT code", "known_error": "These runs use's own PAW data, which differ from the ground state's."}, "notes": ["Spin–orbit coupling is left out, which can move the gradients at and beside Ir. In our tests it moved some heavy elements' by next to nothing, and Bi's in Bi₂Se₃ by over half.", "The remaining notes are on the crystal's structure and ground state.", "Ho is calculated as trivalent, with its 4f electrons held in the core, so their moment and levels are left out. Its PAW file is pslibrary's, regenerated with an added f projector that was set by agreement with VASP.", "The ground state's values with spin–orbit coupling are our DFT code's without it, plus the changes that VASP finds in r²SCAN, since our DFT code can't add it with our PAW files that hold 4f electrons in the core."], "structure": {"cell": {"a": 12.573, "c": 4.233}, "sites": [["Ho", "2a", 0, 0, 0], ["Ho", "4h", 0.1145, 0.6145, 0.5], ["Ho", "4h", 0.325, 0.825, 0.5], ["Ir", "8i", 0.0199, 0.2446, 0], ["Si", "4g", 0.4335, 0.9335, 0], ["Si", "8i", 0.1639, 0.7986, 0], ["Si", "8j", 0.0023, 0.157, 0.5]], "relaxed_in": "r²SCAN", "starting_structure": "a calculated one from the Materials Project"}, "values": {"sites": {"Ir": {"isomer_shift_mm_per_s": 0.53, "quadrupole_splitting_mm_per_s": -1.31, "Vzz_1e21_V_per_m2": -8.02, "asymmetry": 0.61, "Vzz_axis": "at right angles to c"}}}, "ground_state": {"method": "r²SCAN", "program": "our DFT code", "energy_above_hull_meV_per_atom": 20, "magnetic_order_without_4f_moments": "none"}, "notes_on_the_results": {"notes": ["The parameters are for atoms at rest. Velocities are for the γ ray of 73 keV. The splitting has the sign of eQVzz, for the ground level's tabulated quadrupole moment Q of +751 mb (Stone, IAEA, INDC(NDS)-0833, 2021).", "By Löwdin's projections in our DFT code, Ir's d orbitals hold 8.08 electrons, and dxy + dx²−y² − (dxz + dyz)/2 − dz² is −0.02, with z along the axis of Vzz. These counts move charge from anions to cations, so they compare only between sites with like neighbours, and to about 0.03 electron. A positive imbalance makes Vzz more positive, but uneven p orbitals, which aren't counted, often outweigh it.", "The isomer shift is against Ir metal, from the density at the nucleus by a straight line that is fitted to the measured shifts of 7 sites. So few sites make the known error itself unsure, and five of them are complex ions, which we calculated in salts of our own choice. Any hyperfine field from the 4f moments of Ho is left out."]}, "run_times": {"this_property": ["Our DFT code, r²SCAN single point with electric field gradients (38 atoms, 144 k-points): 2.1 min on 4 vCPUs (Intel Xeon).", "Our DFT code, r²SCAN single point with electric field gradients on a coarser k-mesh as a check (38 atoms, 80 k-points): 42 s on 4 vCPUs (Intel Xeon).", "Our DFT code, r²SCAN single point (38 atoms, 144 k-points): 43 s on 16 vCPUs (AMD EPYC).", "Together these used 23 vCPU-minutes."]}}